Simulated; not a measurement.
{"material": "amorphous Al₀.₆Sm₀.₄O₁.₅ on GaN", "family": "amorphous insulators on GaN and silicon carbide", "design": {"channel": "GaN", "host": "Al", "guest": "Sm", "share": 0.4, "nitrogen": 0}, "what": "band alignment of amorphous Al₀.₆Sm₀.₄O₁.₅ on GaN(0001)", "method": "The line-up is the mean of 10 stacks in r²SCAN, and the insulator's edges are the median of 6 vibrating cells in dielectric-dependent PBE0. All were quenched with the learned potential PET-MAD. The channel's edges are HSE06's, with spin–orbit coupling. The code is our DFT code, but for the channel's lattice and spin–orbit shift and the permittivity, which are VASP's. The interfaces are abrupt, with no interlayer. A stack has a gap if r²SCAN gives it over 0.3 eV at its one k-point. The others are averaged in, and the barriers are unsound if they are the majority. The optical permittivity is from r²SCAN in VASP.", "check_against_measurements": {"summary": "Barriers for holes were compared with 18 photoemission values from three groups, mostly of simple oxides on GaN. A change of insulator within one group's values was 0.63 eV off, against 1.03 eV for predicting no change, but among the metal oxides alone it was hardly better than predicting no change. Barriers for electrons failed the same check (1.6 eV off, no better than no change), and oxynitrides, the interface's own dipole and the other properties are unchecked.", "properties": {"barrier for holes": {"bar": "missed, with an error in a change of 0.63 eV, where 0.5 was allowed and predicting no change gives 1.03", "least_change_taken_as_resolved": "0.65 eV"}}, "failed": {"barrier for electrons": "an error in a change of 1.63 eV, against a bar of 0.50 and 1.60 for predicting no change"}}, "known_limit": "Against 12 measured cases on GaN and SiC, ten of this method's conduction edges were within about 0.8 eV, as often high as low. MgO's was about 3 eV too low, and that of an oxide of Al and Ti 1.5 eV too high. So a change in the barrier for electrons between insulators was no better than predicting none. Where our DFT code holds a lanthanide's 4f shell in the core, it uses pslibrary's PAW files with an added f projector. That projector was set by agreement with VASP, so a repeat in VASP isn't wholly independent.", "caveats": ["The learned potential treated Sm as Y. DFT has Sm with its 4f shell in the core, so the edges leave out any 4f levels.", "By our own rule, a cell is partly crystallised if its cations' strongest Bragg peak is over half a perfect crystal's. Glassy ones have 0.15 to 0.4 of it, and some lie between.", "The hybrid's gaps of these glasses can miss those of real films by about 2 eV either way. Silica's is 9.9 eV against a measured 8.9 (Afanas'ev and Stesmans, 2000), and MgO's barriers on GaN are 2.3 eV for holes and 0.1 for electrons, against a measured 1.2 and 2.8 (Supardan and colleagues, 2019)."], "against_photoemission": "This very pair wasn't compared. In the check's Al₂O₃ on GaN, the insulator's conduction edge over the channel's valence edge is 0.13 eV above the median of 3 series of measurements (whose values span 0.8 eV), and the barrier for holes is within 0.1 eV of the median of 2 series of measurements (whose values span 0.8 eV). In the check's Al₀.₆₄Ti₀.₃₆O₁.₆₈ on GaN, the insulator's conduction edge over the channel's valence edge is 1.55 eV above one group's measured value, and the barrier for holes is 0.66 eV above one group's measured value. This design may miss by another amount.", "percent_of_stacks_with_a_gap": 100.0, "channel_gap_ev": 3.154, "values": {"electron_barrier_ev": 2.006, "hole_barrier_ev": 1.033, "insulator_gap_ev": 6.193, "density_g_cm3": 4.942, "optical_permittivity": 3.218}, "standard_errors_of_sampling": {"electron_barrier_ev": 0.125, "hole_barrier_ev": 0.136, "insulator_gap_ev": 0.117, "density_g_cm3": 0.045, "optical_permittivity": 0.027}, "partly_crystallised_but_counted_with_the_rest": {"stacks": "0 of 10", "cells_of_the_glass": "0 of 6"}, "definitions": "The barrier for holes is the channel's valence edge less the insulator's, and that for electrons is the insulator's conduction edge less the channel's. By our own rule, the glass's valence edge passes over one filled level for every 20 anions, which in oxides usually puts it 0.2 to 0.7 eV under the highest, and with nitrogen can put it further. Its conduction edge passes over up to as many empty levels that are spread over fewer than ten atoms.", "run_times": ["r²SCAN and HSE06 on the channel's crystal in our DFT code (4 atoms): 11 s on 16 vCPUs (Intel Xeon).", "melt, quench and vibrations of the glass with PET-MAD, 6 runs (110 atoms): 822 to 924 s each on 4 vCPUs (Intel Xeon).", "r²SCAN relaxation of the glass in our DFT code, 6 runs (110 atoms): 108 to 467 s each on 16 vCPUs (AMD EPYC, Intel Xeon).", "levels of the glass in our DFT code, once with HSE06 and twice with dielectric-dependent PBE0, 6 runs (110 atoms): 284 to 416 s each on 16 vCPUs (Intel Xeon).", "melt and quench of the insulator on the channel with PET-MAD, 10 runs (297 atoms): 1,193 to 1,898 s each on 16 vCPUs (AMD EPYC).", "r²SCAN relaxation of the stack in our DFT code, 10 runs (387 atoms): 485 to 856 s each on 16 vCPUs (AMD EPYC, Intel Xeon)."]}